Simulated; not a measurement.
{"formula": "Lu2Si2O7", "space_group": "C2/m", "property": "relaxed structure and formation energy", "method": {"name": "r²SCAN", "program": "dft", "known_error": "On oxides and halides in our tests, it missed measured formation enthalpies by 0.07 eV per atom and volumes by 1% on average. Its competing phases and elements may have used one too. Put on one zero, their energies agreed within 0.13 meV per atom in nine of ten, but about one magnetic run in fifty ended in another state."}, "notes": ["A learned potential took the relaxation's first steps, and DFT finished it. No distortion of lower symmetry was looked for, except any that an order of spins or orbitals brings, so the crystal may be unstable against one.", "The hull is built from a list of measured and predicted phases of these elements, in the same method. Most of those were relaxed by a learned potential and then loosely by DFT, which in a few left the potential's cell as it was.", "A label such as O1 counts that element's sites, in the structure's order.", "The formation energy is relative to hcp Lu (ferromagnetic in r²SCAN, unlike the real metal; the moments lower that metal by about 25 meV per Lu atom), diamond Si and O₂ molecules.", "The gap in r²SCAN is typically 20 to 30% too narrow, by our tests."], "values": {"formation_energy_eV_per_atom": -3.485, "energy_above_hull_meV_per_atom": 0, "cohesive_energy_eV_per_atom": 6.93, "band_gap_eV": 5.31, "gap_is_direct": true, "least_direct_gap_eV": 5.31, "density_g_per_cm3": 6.24, "volume_Å3_per_atom": 12.54, "magnetic_order": "none", "dimensions_of_bonding": 3, "is_polar": false, "nearest_neighbours_Å": {"Si–O": 1.62, "Lu–O": 2.2}, "neighbours": {"Lu": "6 O (2 at 2.20, 2 at 2.21 and 2 at 2.27 Å)", "Si": "4 O (1 at 1.62 and 3 at 1.63 Å) [SiO₄ tetrahedron, angles 105 to 112°]", "O1": "2 Si at 1.63 Å (180° apart)", "O2": "1 Si at 1.62 Å and 2 Lu at 2.21 Å", "O3": "1 Si at 1.63 Å and 2 Lu at 2.20 and 2.27 Å"}, "shortest_distances_of_other_pairs_Å": {"Si–Si": 3.25, "Lu–Lu": 3.4, "Lu–Si": 3.43}, "lowest_mixture_of_other_formulas": [{"formula": "Lu6Si4O17", "space_group": "P2/c", "share_of_atoms": 0.818, "formation_energy_eV_per_atom": -3.563, "structure_is_by_analogy": true}, {"formula": "SiO2", "space_group": "P3_221", "share_of_atoms": 0.182, "formation_energy_eV_per_atom": -3.021, "structure_is_from": "the Materials Project"}], "energy_above_that_mixture_meV_per_atom": -20}, "measured": ["Measured at an unlisted temperature: a = 6.762 Å, b = 8.835 Å, c = 4.711 Å and β = 101.99° (Soetebier and Urland, Zeitschrift für Kristallographie - New Crystal Structures 217, 22, 2002; COD 8100597). The relaxed volume is 0.2% larger. In the measured cell, the relaxed fractional coordinates put every atom within 0.01 Å of its measured place.", "The measured optical gap is 7.15 eV, at the exciton peak, at 10 K, by luminescence excitation spectroscopy, on a single crystal, taken here to be of the form with space group C2/m (Pfeiffer et al., Physical Review B, 2005).", "The measured lowest 4f–5d absorption of dilute Ce³⁺ in this crystal is 3.54 eV (assessed by Dorenbos, Journal of Materials Chemistry C, 2023).", "The measured Stokes shift of dilute Ce³⁺ in this crystal is 0.29 eV (assessed by Dorenbos, Journal of Materials Chemistry C, 2023).", "The measured higher 5d–4f emission band of dilute Ce³⁺ in this crystal is 3.25 eV, as the absorption less the Stokes shift (assessed by Dorenbos, Journal of Materials Chemistry C, 2023).", "Measured: density 6.23 g/cm³ (thortveitite type, monoclinic).", "Measured: volume 12.51 Å³/atom (293 K, diffraction)."], "structure": {"cell": {"a": 6.758, "b": 8.831, "c": 4.727, "beta": 102.09}, "sites": [["Lu", "4g", 0, 0.3076, 0], ["Si", "4i", 0.22, 0, 0.4113], ["O", "2c", 0, 0, 0.5], ["O", "4i", 0.3846, 0, 0.7153], ["O", "8j", 0.2362, 0.1515, 0.2197]], "relaxed_in": "r²SCAN", "before_relaxation": {"source": "a measured one from the Crystallography Open Database", "space_group": "C2/m", "cell": {"a": 6.762, "b": 8.835, "c": 4.711, "beta": 101.99}, "sites": [["Lu", "4g", 0, 0.3072, 0], ["Si", "4i", 0.2196, 0, 0.4121], ["O", "2c", 0, 0, 0.5], ["O", "4i", 0.3832, 0, 0.7156], ["O", "8j", 0.2367, 0.151, 0.22]]}}, "notes_on_the_results": {"notes": ["Through its 6 O, Lu shares edges with 3 Lu, and corners with 6 Si. Through its 4 O, Si shares corners with 6 Lu and 1 Si (Si–O–Si 180°).", "Another structure of this formula, one built by analogy with a form of Er₂Si₂O₇, in space group P2_1/c, lies 2 meV per atom above the crystal, which counts as a tie, and has nearly the same volume.", "The relaxed crystal is itself among the listed phases, one from the Materials Project, and the Materials Project or the COD lists a sample in its space group.", "No moments survive from a start with parallel spins.", "The band gap is direct, at Γ."]}, "run_times": {"relaxation_and_ground_state": ["r²SCAN single point, 2 runs (11 atoms): 6 s (75 k-points, spin-polarised) and 16 s (288 k-points) on 4 vCPUs.", "r²SCAN relaxation (11 atoms, 75 k-points, 5 steps): 9 s on 4 vCPUs (Intel Xeon 6975P-C).", "r²SCAN single point with band energies, 2 runs (11 atoms, 75 k-points): 8 s (bands at 5 k-points) and 14 s (bands at 114 k-points) on 4 vCPUs (Intel Xeon).", "Together these used 3.5 vCPU-minutes."]}}